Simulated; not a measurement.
{"compound": "Al(C7H13N)Cl2H", "formula": "C7H14AlCl2N", "g_per_mol": 210.1, "ligands_with_charges_guessed_from_their_bond_lengths": {"C7H13N": "C1CN2CCC1CC2, bound by 1 N in the start", "Cl": "[Cl-], bound by 1 Cl in the start", "H": "[H-], bound by 1 H in the start"}, "crystal": "This packing is hypothetical. The start is the measured structure of Ga(C7H13N)Cl2H (at 173 K, Luo et al., 1999, doi:10.1039/a807169a; COD 7110361), with its Ga replaced by Al. A real crystal of the compound, if there is one, may pack or join in another way, which would probably make it less volatile. As it's used here, it's in Pbcm and is made of molecules, with 4 C7H14AlCl2N in a primitive cell.", "method": "Plane-wave PAW DFT in VASP 6.6.1, at 520 eV, without spin–orbit coupling. rev-vdW-DF2 relaxed the crystal, with its cell and in its starting symmetry unless a mode at Γ proved clearly unstable, and the free molecule. r²SCAN-D4, r²SCAN+rVV10 and, in all but the dearest crystals, PBE0-D4 are single points on those structures. The compound is taken to stay this crystal and to evaporate whole: melting, other crystal forms, the loss of a ligand and decomposition weren't calculated, so a value doesn't show that it can be sublimed. Each molecule is in a cube that keeps it over 9 Å from its images, with a dipole correction. The crystal's k-mesh is 3×2×1 for its energies, in a primitive cell of 5.9×10.7×15.7 Å. PBE0's exact exchange is cut off at 7 Å in both phases. No larger or smaller molecule was tried in the vapour. Every method shares rev-vdW-DF2's harmonic vibrations. The crystal has no thermal expansion or disorder, which overstates the entropy of sublimation and the pressure. The gas is ideal, with one conformer and any mirror image. Above its melting point the real pressure is the liquid's, which is lower. The vibrations come from finite differences, of 0.015 Å in the gas and 0.015 Å in the crystal, in a cell of 200 atoms at one k-point, with Phonopy and no dipole–dipole correction. Imaginary modes count as real, and none as under 8 cm⁻¹. By our own approximation, each group that can turn has a weak further spring, so that its entropy tends to a free rotor's and doesn't grow without limit.", "known_errors": ["In a check against measurements, rev-vdW-DF2 met our marks for enthalpies and temperatures, but missed our mark for changes between like compounds. They're mostly halides, carbonyls, cyclopentadienyls and β-diketonates, with no amide or alkoxide. Some vibrations, single points and gases' shapes were redone after its first scores.", "On 69 measured crystals the enthalpy's mean error was 13% in rev-vdW-DF2, 13% in r²SCAN-D4, 19% in r²SCAN+rVV10 and 11% in PBE0-D4, with biases of +8%, +3%, +17% and +3%. Part of that is the measurements', as two of one compound differ by 13% on average, in the 39 that have several. In rev-vdW-DF2 the change between 92 like pairs was off by 14 kJ/mol (81% of its mean size), with the right sign in 40 of the 53 changes of 10 kJ/mol or more.", "On 29, the kelvins at which a measured pressure is reached were off by 8%, 12%, 8% and 12%, in that order of methods, and the pressures by a mean 1.0, 1.6, 1.0 and 1.7 powers of ten. For the 16 metal-organics, hypothetical packings included, log10 of the calculated pressure over the measured one averaged +1.2, +1.9, +0.1 and +2.4, and 9 M(acac)3's entropies of sublimation were 12 to 20% too high, which r²SCAN+rVV10's high enthalpies offset.", "Hypothetical packings were off by 24% in 25 enthalpies and 15% in 6 temperatures, in rev-vdW-DF2. The worst temperature, ZrBr4's, was off by -44%.", "A second DFT program, our DFT code, repeated 44 early crystals' static energies on the same structures. It differed by a mean 1.5% in r²SCAN+rVV10, but was always lower in rev-vdW-DF2: by 4 to 7% for compounds with carbon, and by up to 18% for halides.", "In small crystals, 680 eV (six tested) or finer grids (five) moved the static energies by 0.6% at most. Another 3 Å on the least vacuum and the mesh's least repeat (eleven) moved them by up to 0.3%, or 2% in SbI3. A larger cell for the vibrations moved six crystals' entropies by up to 1.6%, and their lowest optical modes by up to 7%, but in 39 whose first cell had forces of over 0.04 eV/Å it moved the entropy by up to 6%, and in 17 of those a low mode by 10 to 58%. ", "For a random 30 early molecules of over 35 atoms, a longer search of the gas's shapes, from another seed, gained at most 0.6 kJ/mol (0.3% of the static energy). "], "spin": {"net_unpaired_electrons": "0", "about": "No other spin of the crystal's own molecule was calculated."}, "sublimation": [{"change": "Al(C7H13N)Cl2H, crystal → Al(C7H13N)Cl2H, gas", "static_energy_kJ_per_mol": {"rev-vdW-DF2": 111.2, "r²SCAN-D4": 99.3, "r²SCAN+rVV10": 110.9, "PBE0-D4": 99.6, "range": "11.9 kJ/mol, 11% of their mean size"}, "enthalpy_at_298_K_kJ_per_mol": {"rev-vdW-DF2": 106.7, "r²SCAN-D4": 94.7, "r²SCAN+rVV10": 106.4, "PBE0-D4": 95.0, "range": "12.0 kJ/mol, 12% of their mean size"}, "entropy_at_298_K_and_1_bar_J_per_mol_K": 193, "zero_point_change_kJ_per_mol": -1.7}], "vapour_pressure_over_the_crystal": {"°C": [25, 100, 150, 200], "log10_Pa": {"r²SCAN-D4": [-1.5, 1.8, 3.4, 4.6], "r²SCAN+rVV10": [-3.5, 0.2, 3.3], "PBE0-D4": [-1.5, 1.8, 3.3, 4.5]}, "K_at_which_it_is_133_Pa_(1_Torr)": {"rev-vdW-DF2": 431, "r²SCAN-D4": 382, "r²SCAN+rVV10": 430, "PBE0-D4": 383, "range": "49 K, 12% of their mean size"}}, "parts_of_the_first_static_energy_kJ_per_mol": {"parting_the_rigid_molecules_in_rev-vdW-DF2": 114.7, "their_relaxing_in_the_gas_in_rev-vdW-DF2": -3.5, "the_D4_term_of_r²SCAN-D4": 49.3, "the_D4_term_of_PBE0-D4": 84.1}, "in_rev-vdW-DF2": {"mean_bonds_Å": {"relaxed_crystal": {"Al–Cl": 2.162, "Al–N": 1.981}, "gas": {"Al–Cl": 2.148, "Al–N": 2.015}}, "crystal": {"stability": "In its first symmetry it had an imaginary mode at Γ, so it was pushed along that and relaxed again. That lowered it by 0.1 kJ/mol, and every value is of this lower form, of which the measured one may be an average.", "density_g_per_cm3": 1.407, "short_contacts_between_molecules_Å": {"H···H": 2.1, "Cl···H": 2.73, "C···H": 2.79, "Al···C": 4.32}, "lowest_optical_modes_at_Γ_cm-1": "26 28 30 31 34 41 43 44 46 48 49 52", "space_group": "P2_1/c", "hall_symbol": "-P 2ybc", "cell_Å_and_degrees": [5.899, 15.717, 10.697, 90.0, 90.282, 90.0], "fractional_sites": "Cl 0.8404 0.3684 0.5826; Cl 0.8239 0.3659 0.9140; Al 0.6656 0.4149 0.7461; N 0.7318 0.5385 0.7494; C 0.6615 0.6760 0.6356; C 0.6651 0.6737 0.8692; C 0.0246 0.6546 0.7514; C 0.7964 0.7014 0.7527; C 0.6421 0.5782 0.6306; C 0.6113 0.5778 0.8592; C 0.9812 0.5578 0.7607; H 0.7487 0.6985 0.5512; H 0.4922 0.7058 0.6363; H 0.7681 0.6855 0.9536; H 0.5072 0.7105 0.8789; H 0.1159 0.6700 0.6648; H 0.1295 0.6760 0.8309; H 0.8246 0.7706 0.7542; H 0.4652 0.5569 0.6187; H 0.7423 0.5513 0.5535; H 0.4290 0.5658 0.8453; H 0.6661 0.5429 0.9434; H 0.0673 0.5218 0.6864; H 0.0365 0.5315 0.8514; H 0.3970 0.4064 0.7408"}, "gas": {"Al(C7H13N)Cl2H": {"search": "The learned potential OrbMol-v2 relaxed 16 shaken starts, with any groups turned, and no other isomer tried. DFT relaxed the shape that it has in the crystal's start, and the potential's lowest. The second ended lower, by 0.9 kJ/mol.", "ligand_atoms_at_bonding_distance": "Al has 2 Cl and 1 H and 1 N", "dipole_D": 7.69, "symmetry_within_0.3_Å": {"symmetry_number": 1, "is_chiral": true}, "lowest_modes_cm-1": "50 87 103 112 131 176 201 290 293 310 388 388", "structure_Å": "Cl 1.913 -0.725 1.947; Cl 1.701 2.257 -0.027; Al 0.653 0.854 1.217; N -0.521 -0.108 -0.109; C -2.390 -1.764 -0.318; C -2.301 0.201 -1.846; C -0.638 -1.640 -2.086; C -2.104 -1.320 -1.760; C -1.288 -1.190 0.600; C -1.504 0.865 -0.701; C 0.270 -0.732 -1.225; H -2.402 -2.863 -0.246; H -3.385 -1.408 -0.006; H -1.954 0.570 -2.824; H -3.368 0.460 -1.760; H -0.432 -2.703 -1.882; H -0.432 -1.469 -3.154; H -2.776 -1.835 -2.462; H -1.702 -0.754 1.522; H -0.553 -1.952 0.894; H -2.157 1.190 0.123; H -0.935 1.740 -1.044; H 1.102 -1.286 -0.768; H 0.699 0.098 -1.804; H -0.382 1.464 2.254"}}}, "run_times": ["r²SCAN single point on a molecule, to choose its spin, in VASP (25 atoms): 54 s on 16 vCPUs (AMD EPYC).", "rev-vdW-DF2 relaxation of a crystal and its cell in VASP, 2 runs (100 atoms): 512 to 819 s each on 16 vCPUs (AMD EPYC).", "rev-vdW-DF2 force constants of a crystal by finite differences in VASP, 5 runs (200 atoms): 4,129 to 9,606 s each on 16 vCPUs (AMD EPYC).", "phonons and free energies from the force constants, in Phonopy, 2 runs (100 atoms): 3 s each on 4 vCPUs (AMD EPYC).", "single points on a crystal, up to r²SCAN+rVV10, in VASP (100 atoms): 265 s on 16 vCPUs (AMD EPYC).", "single points on a crystal, up to PBE0, in VASP (100 atoms): 2,190 s on 16 vCPUs (AMD EPYC).", "rev-vdW-DF2 single point on a molecule in its crystal's shape, in VASP (25 atoms): 131 s on 16 vCPUs (AMD EPYC).", "a search of a molecule's shapes, with the learned potential OrbMol-v2 (25 atoms): 29 s on 8 vCPUs (AMD EPYC).", "rev-vdW-DF2 relaxation of a molecule in VASP, 2 runs (25 atoms): 132 to 223 s each on 16 vCPUs (Intel Xeon).", "rev-vdW-DF2 force constants of a molecule by finite differences in VASP, 3 runs (25 atoms): 1,419 to 1,888 s each on 16 vCPUs (AMD EPYC, Intel Xeon).", "single points on a molecule, up to r²SCAN+rVV10, in VASP (25 atoms): 170 s on 16 vCPUs (AMD EPYC).", "single points on a molecule, up to PBE0, in VASP (25 atoms): 86 s on 16 vCPUs (Intel Xeon)."]}